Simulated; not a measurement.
{"formula": "Mg12In3Sn", "space_group": "P4/mmm", "property": "relaxed structure and formation energy", "method": {"name": "r²SCAN", "program": "dft", "known_error": "On alloys and other crystals with few anions or none in our tests, it missed measured formation enthalpies by 0.05 eV per atom and volumes by 1.5% on average. Its competing phases and elements may have used any of our builds. Put on one zero, their energies agreed within 0.13 meV per atom in nine of ten, but about one magnetic run in fifty ended in another state."}, "notes": ["A learned potential took the relaxation's first steps, and DFT finished it. No distortion of lower symmetry was looked for, except any that an order of spins or orbitals brings, so the crystal may be unstable against one.", "The values with spin–orbit coupling rest on a further run, with no atom moved. All the others leave it out.", "The hull is built from a list of measured and predicted phases of these elements, in the same method. Most of those were relaxed by a learned potential and then loosely by DFT, which in a few left the potential's cell as it was.", "The states at the Fermi level are averaged over about 0.1 eV.", "A label such as Mg1 counts that element's sites, in the structure's order.", "The formation energy is relative to hcp Mg, tetragonal In and grey Sn.", "Our list of phases has no other structure of this formula, so none was compared.", "r²SCAN puts grey tin, the reference for Sn, about 0.1 eV per atom too far below white tin, the metal (against the real difference in Mehl et al., arXiv:2010.07168). So a metal's formation energy can be about 0.1 eV too high for each Sn atom, as our fit to measured intermetallics also finds, with a wide scatter. That changes its energy above the hull only where elemental Sn is a competing phase."], "values": {"formation_energy_eV_per_atom": -0.118, "energy_above_hull_meV_per_atom": 14, "cohesive_energy_eV_per_atom": 2.05, "band_gap_eV": 0.0, "states_at_fermi_level_per_eV_per_atom": 0.38, "unenhanced_sommerfeld_coefficient_mJ_per_K2_per_mol_of_atoms": 0.9, "density_g_per_cm3": 3.53, "volume_Å3_per_atom": 22.21, "magnetic_order": "none", "formation_energy_with_spin_orbit_eV_per_atom": -0.12, "band_gap_with_spin_orbit_eV": 0.0, "states_at_fermi_level_with_spin_orbit_per_eV_per_atom": 0.38, "dimensions_of_bonding": 3, "is_polar": false, "nearest_neighbours_Å": {"Mg–In": 3.15, "Mg–Mg": 3.15, "Mg–Sn": 3.15}, "neighbours": {"Mg1, Mg3 and Mg4": "4 In at 3.15 to 3.16 Å and 8 Mg at 3.15 to 3.16 Å [cuboctahedron]", "Mg2": "4 Sn at 3.15 Å and 8 Mg at 3.17 Å", "Mg5": "8 Mg (6 at 3.15 and 2 at 3.17 Å), 2 In at 3.15 Å and 2 Sn at 3.17 Å [cuboctahedron]", "In1 and In2": "12 Mg at 3.15 to 3.16 Å [cuboctahedron]", "Sn": "12 Mg (4 at 3.15 and 8 at 3.17 Å) [cuboctahedron]"}, "lowest_mixture_of_other_formulas": [{"formula": "Mg3In", "space_group": "Pm-3m", "share_of_atoms": 0.75, "formation_energy_eV_per_atom": -0.111, "structure_is_from": "the Materials Project"}, {"formula": "Mg2Sn", "space_group": "Fm-3m", "share_of_atoms": 0.188, "formation_energy_eV_per_atom": -0.26, "structure_is_from": "the Materials Project"}, {"formula": "Mg", "share_of_atoms": 0.062}], "energy_above_that_mixture_meV_per_atom": 14}, "structure": {"cell": {"a": 4.456, "c": 17.894}, "sites": [["Mg", "1a", 0, 0, 0], ["Mg", "1b", 0, 0, 0.5], ["Mg", "2g", 0, 0, 0.2502], ["Mg", "4i", 0, 0.5, 0.1252], ["Mg", "4i", 0, 0.5, 0.3743], ["In", "1c", 0.5, 0.5, 0], ["In", "2h", 0.5, 0.5, 0.2495], ["Sn", "1d", 0.5, 0.5, 0.5]], "relaxed_in": "r²SCAN", "before_relaxation": {"source": "a calculated one from the Alexandria database", "space_group": "P4/mmm", "cell": {"a": 4.462, "c": 18.209}, "sites": [["Mg", "1a", 0, 0, 0], ["Mg", "1b", 0, 0, 0.5], ["Mg", "2g", 0, 0, 0.2506], ["Mg", "4i", 0, 0.5, 0.126], ["Mg", "4i", 0, 0.5, 0.3756], ["In", "1c", 0.5, 0.5, 0], ["In", "2h", 0.5, 0.5, 0.2509], ["Sn", "1d", 0.5, 0.5, 0.5]]}}, "notes_on_the_results": {"notes": ["The relaxed crystal is itself among the listed phases, one from Alexandria.", "No moments survive from a start with parallel spins."]}, "run_times": {"relaxation_and_ground_state": ["The learned potential PET-MAD, first guess at the structure, which DFT may not use (16 atoms): 15 s on 4 vCPUs (AMD EPYC).", "r²SCAN single point, 3 runs (16 atoms): from 12 s (98 k-points, light settings) to 21 s (98 k-points, spin-polarised, light settings) on 4 vCPUs (AMD EPYC), summing to 54 s.", "r²SCAN single point (16 atoms, 676 k-points): 13 s on 16 vCPUs (AMD EPYC).", "r²SCAN relaxation, 2 runs (16 atoms): 10 s (144 k-points, 5 steps) and 26 s (676 k-points, 4 steps) on 16 vCPUs (AMD EPYC).", "r²SCAN single point with band energies (16 atoms, 243 k-points, bands at 77 k-points): 13 s on 16 vCPUs (AMD EPYC).", "r²SCAN single point with density of states (16 atoms, 50 k-points, 400-point k-mesh for the density of states): 10 s on 16 vCPUs (AMD EPYC).", "r²SCAN+SOC single point with density of states (16 atoms, 50 k-points, 400-point k-mesh for the density of states): 24 s on 16 vCPUs (AMD EPYC).", "Together these used 30 vCPU-minutes."]}}